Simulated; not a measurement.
{"reaction": "GaCl2(O2CH) → GaHCl2 + CO2", "what": "β-Hydride elimination from O2CH in dichloro(formato)gallium, in the gas", "ligands": {"O2CH": "formato"}, "about": "Each species is calculated as one uncharged molecule in vacuum, in its lowest form found, whatever its form in a real solid, liquid or vapour. Molecules are chosen to fill series, and some have never been made.", "series": ["β-Hydride elimination from O2CH in MCl2(O2CH), in the gas", "β-Hydride elimination from X in GaCl2X, in the gas"], "method": {"program": "The DFT code, in Gaussian basis sets, with all electrons and scalar relativity (X2C).", "structures": "Shapes, conformers and spins were searched with the learned potential OrbMol-v2. The lowest few of each spin were then relaxed in PBE0-D3(BJ), which also gave the harmonic vibrations. That used x2c-TZVPPall on C and H, and the energies' basis on other atoms.", "energies": "Single points on those structures, each with a search for lower electronic states, in x2c-TZVPPall (quadruple zeta from K on) with added diffuse functions, and with no counterpoise correction. Open shells are unrestricted, and so is a singlet where that lowers it. Each species has the spin that is lowest in ωB97M-V, which is the main method. ωB97M(2) is a double hybrid.", "CCSD(T)": "On restricted Hartree–Fock orbitals, in x2c-TZVPPall, plus MP2's change on going to x2c-QZVPPall with added diffuse functions. Hf to Hg instead have cc-pwCVTZ-PP and cc-pwCVQZ-PP, with core potentials. The valence is correlated, with any shells just under it, and the rest is frozen. It isn't extrapolated to a complete basis.", "thermal_terms": "An ideal gas at 1 bar, of rigid rotors with PBE0-D3(BJ)'s unscaled harmonic vibrations. The entropy of modes under about 100 cm⁻¹ is damped by Grimme's formula. Only one conformer counts, so entropies and free energies of floppy molecules are rough. All the methods share these terms, and the spin–orbit shift.", "charges_and_bond_orders": "Intrinsic charges and spin populations come from the DFT code's own form of intrinsic atomic orbitals, and bond orders are Wiberg–Mayer indices in similar orbitals.", "spin_orbit_coupling": "Only degenerate radicals' first-order lowering is counted, from their PBE0 orbitals, or for a free atom from the DFT code's built-in PBE atom."}, "check_against_measurements": "This kind of step is unchecked, as the check had no such case. On 16 measured enthalpies of reductive elimination (of H2, CH4, SiH4 or a halogen, mostly from groups 13 and 14), ωB97M-V is off by a mean of 11 kJ/mol (3.7%), and passes the marks that were set beforehand.", "check_of_the_search": "Of 139 random reactions that were searched again, with 2.5 times the effort and other random starts, 0 of 263 species and 2 of 32 saddles came out over 4 kJ/mol lower. The largest fall in a barrier was 41 kJ/mol (13%). The reaction enthalpies moved by a mean of 0.1 kJ/mol (0.04%). That leaves out 1 whose repeat hadn't ended.", "products_less_reactants": {"enthalpy_at_298_K_kJ_per_mol": {"ωB97M-V": 73.8, "PBE0-D3(BJ)": 73.3, "r²SCAN-D4": 72.6, "ωB97M(2)": 74.6, "CCSD(T)": 78.4}, "agreement": "The 5 values agree on its sign. They span 6 kJ/mol, or 8% of ωB97M-V's.", "its_parts_kJ_per_mol": {"ωB97M-V electronic energy": 87.2, "spin–orbit shift": 0.0, "PBE0-D3(BJ) zero-point energy": -15.3, "heating to 298 K": 1.9}, "PBE0-D3(BJ)_entropy_at_298_K_J_per_mol_K": 153, "ωB97M-V_Gibbs_energy_at_1_bar_kJ_per_mol": {"298 K": 28, "500 K": -4, "700 K": -35}, "D3(BJ)_dispersion's_part_of_PBE0's_value_kJ_per_mol": 6.4}, "barrier": {"path": "One step, in the reactant's spin, in which a hydrogen moves from the ligand's β carbon to the centre, through a four-membered ring. No other mechanism was searched, and one may be faster.", "search": "It's the lowest found in 16 tries with the learned potential OrbMol-v2, refined in PBE0-D3(BJ). It was followed downhill to both sides in PBE0-D3(BJ) too.", "check_against_measurements": "This reaction counts as unchecked, as the check had too few cases like it. A check on 9 measured activation energies (of β-hydride elimination from alkyls of B, Al and Ga, and of the decay of SiH4, Si2H6 and GeH4) missed its marks, as only 5 gave a saddle in PBE0. With ωB97M-V added for such saddles, 9 of the same cases give one, and ωB97M-V is off by a mean of 10 kJ/mol (6.3%), and most on Si2H6, whose saddle lies under its products. Its changes between like molecules are 83% off, and too few are clear for a verdict.", "from_the_separate_reactants_to_the_saddle_without_tunnelling": {"enthalpy_at_298_K_kJ_per_mol": {"ωB97M-V": 163.8, "PBE0-D3(BJ)": 150.8, "r²SCAN-D4": 142.5, "ωB97M(2)": 165.7, "CCSD(T)": 167.5}, "agreement": "The 5 values agree on its sign. They span 25 kJ/mol, or 15% of ωB97M-V's.", "its_parts_kJ_per_mol": {"ωB97M-V electronic energy": 177.9, "spin–orbit shift": 0.0, "PBE0-D3(BJ) zero-point energy": -13.9, "heating to 298 K": -0.2}, "PBE0-D3(BJ)_entropy_at_298_K_J_per_mol_K": 6, "ωB97M-V_Gibbs_energy_at_1_bar_kJ_per_mol": {"298 K": 162, "500 K": 161, "700 K": 160}, "D3(BJ)_dispersion's_part_of_PBE0's_value_kJ_per_mol": -0.6}, "saddle_in_PBE0-D3(BJ)": {"imaginary_wavenumber_cm⁻¹": 540, "breaking": [{"bond": "C–H", "length_Å": 1.507, "order": 0.35}, {"bond": "Ga–O", "length_Å": 2.013, "order": 0.35}], "forming": [{"bond": "Ga–H", "length_Å": 1.696, "order": 0.45}], "moving_hydrogen's_intrinsic_charge_e": -0.11, "centre's_intrinsic_charge_e": 0.85, "atoms_Å": "Ga 0.000 0.000 0.000; Cl -1.473 -1.488 -0.227; Cl -0.251 2.018 -0.548; O 0.852 -0.130 1.819; C 1.890 -0.541 1.296; O 2.985 -0.910 1.435; H 1.587 -0.570 -0.180"}}, "rates": {"method": "Transition-state theory for this one path, with no tunnelling or recrossing. It's capped where the step or its reverse would outrun the collisions of hard spheres 5 Å across. It's the forward rate alone, in the high-pressure limit, so a small molecule at a reactor's pressure can be far slower, and a surface far faster. The rates aren't checked against measurements, and an error of 10 kJ/mol changes one 8-fold at 300 °C. The methods share their entropies, whose error can be tenfold too, and isn't in the spread.", "200 °C": {"log10_of_the_rate_per_s": {"ωB97M-V": -4.8, "PBE0-D3(BJ)": -3.4, "r²SCAN-D4": -2.5, "ωB97M(2)": -5.0, "CCSD(T)": -5.2}, "spread_across_methods_in_powers_of_ten": 2.8, "in_ωB97M-V": {"set_by": "the saddle", "ΔH_kJ_per_mol": 164, "log10_of_the_prefactor_of_exp(−ΔH/RT)_per_s": 13.3}}, "300 °C": {"log10_of_the_rate_per_s": {"ωB97M-V": -1.6, "PBE0-D3(BJ)": -0.4, "r²SCAN-D4": 0.4, "ωB97M(2)": -1.8, "CCSD(T)": -1.9}, "spread_across_methods_in_powers_of_ten": 2.3, "in_ωB97M-V": {"set_by": "the saddle", "ΔH_kJ_per_mol": 163, "log10_of_the_prefactor_of_exp(−ΔH/RT)_per_s": 13.3}}, "400 °C": {"log10_of_the_rate_per_s": {"ωB97M-V": 0.7, "PBE0-D3(BJ)": 1.7, "r²SCAN-D4": 2.3, "ωB97M(2)": 0.5, "CCSD(T)": 0.4}, "spread_across_methods_in_powers_of_ten": 1.9, "in_ωB97M-V": {"set_by": "the saddle", "ΔH_kJ_per_mol": 163, "log10_of_the_prefactor_of_exp(−ΔH/RT)_per_s": 13.3}}}, "species": [{"species": "GaCl2(O2CH)", "name": "dichloro(formato)gallium", "formula": "CHCl2GaO2", "spin": "singlet", "starts_relaxed": {"by the learned potential": 24, "by DFT, until clearly higher": 3}, "in_PBE0-D3(BJ)": {"bonds_to_the_centre": [{"ligand": "Cl", "count": 2, "distances_Å": {"Ga–Cl": 2.107}, "bond_order": 0.99, "relaxed_force_constant_N_per_m": 267, "ligand's_intrinsic_charge_e": -0.3}, {"ligand": "O2CH", "count": 1, "binds": "by 2 of its 2 possible donor atoms", "distances_Å": {"Ga–O": [1.989, 1.99]}, "sum_of_those_bonds'_orders": 0.82, "ligand's_intrinsic_charge_e": -0.39}], "angles_degrees": {"Cl–Ga–Cl": [123], "Cl–Ga–O": [113, 114], "O–Ga–O": [66]}, "centre's_charge_e": {"intrinsic": 0.98, "Bader": 1.76}, "dipole_moment_D": 2.58, "highest_filled_level_eV": -9.33, "orbital_gap_eV": 7.97, "zero_point_energy_kJ_per_mol": 71.2, "entropy_at_298_K_J_per_mol_K": 361, "strongest_harmonic_infrared_bands_[cm⁻¹,km/mol]": [[441, 92], [472, 120], [1302, 48], [1423, 104], [1610, 256]], "atoms_Å": "Ga 0.000 0.000 0.000; Cl -1.309 -1.494 0.702; Cl -0.556 1.452 -1.421; O 1.233 0.695 1.398; C 2.154 0.050 0.829; O 1.879 -0.623 -0.201; H 3.173 0.072 1.223"}}, {"species": "GaHCl2", "name": "dichlorohydridogallium", "formula": "HCl2Ga", "spin": "singlet", "starts_relaxed": {"by the learned potential": 16, "by DFT, until clearly higher": 3}, "in_PBE0-D3(BJ)": {"bonds_to_the_centre": [{"ligand": "H", "count": 1, "distances_Å": {"Ga–H": 1.528}, "bond_order": 0.89, "relaxed_force_constant_N_per_m": 253, "ligand's_intrinsic_charge_e": -0.14}, {"ligand": "Cl", "count": 2, "distances_Å": {"Ga–Cl": 2.119}, "bond_order": 1.0, "relaxed_force_constant_N_per_m": 253, "ligand's_intrinsic_charge_e": -0.31}], "angles_degrees": {"Cl–Ga–Cl": [115], "Cl–Ga–H": [122]}, "centre's_charge_e": {"intrinsic": 0.76, "Bader": 1.45}, "dipole_moment_D": 1.77, "highest_filled_level_eV": -9.17, "orbital_gap_eV": 7.42, "zero_point_energy_kJ_per_mol": 24.7, "entropy_at_298_K_J_per_mol_K": 300, "strongest_harmonic_infrared_bands_[cm⁻¹,km/mol]": [[135, 7], [412, 23], [440, 158], [607, 68], [2084, 72]], "atoms_Å": "Ga 0.000 0.000 0.000; H 0.403 -0.931 -1.143; Cl -0.056 2.107 -0.217; Cl -0.547 -0.722 1.916"}}, {"species": "CO2", "name": "carbon dioxide", "formula": "CO2", "smiles": "O=C=O", "spin": "singlet"}], "run_times": ["search over shapes, conformers and spins, with the learned potential OrbMol-v2, 3 runs (3 to 7 atoms): 7 to 51 s each on 4 vCPUs (AMD EPYC, Intel Xeon).", "PBE0-D3(BJ) relaxations and vibrations, in the DFT code, 3 runs (3 to 7 atoms): 24 to 357 s each on 4 vCPUs (AMD EPYC).", "single points in four functionals, with PBE0's charges and bond orders, in the DFT code, 4 runs (3 to 7 atoms): 18 to 92 s each on 4 vCPUs (AMD EPYC).", "CCSD(T) in a triple-zeta basis, and MP2 in a quadruple-zeta one, in the DFT code, 2 runs (7 atoms): 32 to 39 s each on 16 vCPUs (AMD EPYC).", "CCSD(T) in a triple-zeta basis, and MP2 in a quadruple-zeta one, in the DFT code (4 atoms): 11 s on 8 vCPUs (AMD EPYC).", "CCSD(T) in a triple-zeta basis, and MP2 in a quadruple-zeta one, in the DFT code (3 atoms): 6 s on 4 vCPUs (AMD EPYC).", "search for the saddle point, with the learned potential OrbMol-v2 (7 atoms): 63 s on 4 vCPUs (AMD EPYC).", "PBE0-D3(BJ) saddle search and vibrations, in the DFT code (7 atoms): 567 s on 4 vCPUs (AMD EPYC)."]}